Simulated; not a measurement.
{"formula": "C12H14O4Zn", "space_group": "Cc", "property": "band gap", "method": {"name": "HSE06, without phonons or spin–orbit coupling, but for the values that name the coupling", "program": "dft"}, "notes": ["Coordinates of k are in the reciprocal axes of the conventional cell."], "structure": {"cell": {"a": 7.807, "b": 19.938, "c": 6.662, "beta": 90.83}, "sites": [["Zn", "4a", 0.0046, 0.0373, -0.0145], ["H", "4a", -0.0027, 0.4089, 0.3784], ["H", "4a", 0.0252, 0.2289, 0.2114], ["H", "4a", 0.0628, 0.4462, 0.8331], ["H", "4a", 0.0695, 0.2385, 0.8435], ["H", "4a", 0.1283, 0.3366, 0.3834], ["H", "4a", 0.1414, 0.1673, 0.571], ["H", "4a", 0.213, 0.0931, 0.691], ["H", "4a", 0.249, 0.3424, 0.8436], ["H", "4a", 0.2783, 0.298, 0.0713], ["H", "4a", 0.2919, 0.2074, 0.2574], ["H", "4a", 0.3181, 0.1934, 0.8749], ["H", "4a", 0.3287, 0.2713, 0.5789], ["H", "4a", 0.4635, 0.1611, 0.1594], ["H", "4a", 0.4578, 0.0265, 0.5512], ["C", "4a", 0.0286, 0.2827, 0.9278], ["C", "4a", 0.0369, 0.365, 0.2912], ["C", "4a", 0.1261, 0.3884, 0.0994], ["C", "4a", 0.1849, 0.3261, 0.9806], ["C", "4a", 0.2134, 0.0737, 0.2968], ["C", "4a", 0.2552, 0.1374, 0.6089], ["C", "4a", 0.2845, 0.429, 0.1544], ["C", "4a", 0.3436, 0.1147, 0.4139], ["C", "4a", 0.3813, 0.1783, 0.7367], ["C", "4a", 0.4028, 0.1767, 0.2985], ["C", "4a", 0.4393, 0.24, 0.6194], ["C", "4a", 0.4998, 0.071, 0.4696], ["O", "4a", 0.1379, 0.0998, 0.1464], ["O", "4a", 0.1834, 0.0145, 0.3551], ["O", "4a", 0.3121, 0.482, 0.0552], ["O", "4a", 0.3803, 0.4065, 0.2929]], "relaxed_in": "r²SCAN+rVV10", "starting_structure": "a measured one from the Crystallography Open Database"}, "values": {"band_gap_eV": 6.37, "gap_type": "direct", "valence_top_at": "Γ", "conduction_bottom_at": "Γ", "least_direct_gap_eV": 6.37, "band_gap_with_spin_orbit_eV": 6.37}, "ground_state": {"method": "r²SCAN+rVV10", "program": "dft", "energy_above_hull_meV_per_atom": 95, "band_gap_eV": 5.13, "magnetic_order": "none"}, "notes_on_the_results": {"notes": ["The valence bands are as high at a point near k = (0.22, 0, −0.31), to within 0.01 eV.", "Spin–orbit coupling doesn't change the gap in r²SCAN on this structure, and so is taken not to change HSE06's."], "on_the_method": {"known_error": "In our tests on 19 crystals other than halides to which it gave over 6 eV, HSE06 missed the measured gap, mostly an edge of absorption, by 0.65 eV on average, and was usually too narrow."}}, "run_times": {"this_property": ["HSE06 single point with band energies (62 atoms, 12 k-points, bands at 5 k-points): 73 s on 16 vCPUs (AMD EPYC).", "r²SCAN single point, 2 runs (62 atoms): 15 s (24 k-points) and 29 s (72 k-points) on 16 vCPUs (AMD EPYC).", "r²SCAN single point with band energies, 3 runs (62 atoms, 24 k-points): from 18 s (bands at 15 k-points) to 35 s (bands at 64 k-points) on 16 vCPUs (AMD EPYC), summing to 71 s.", "r²SCAN+SOC single point with band energies (62 atoms, 24 k-points, with a search for the band edges over many further k-points): 1.9 min on 16 vCPUs (AMD EPYC).", "Together these used 81 vCPU-minutes.", "Of these, the runs added for a study of the band edges with spin–orbit coupling (methods run: r²SCAN, r²SCAN+SOC) used 62 vCPU-minutes.", "A calculation may also rest on runs that weren't added for it."]}}